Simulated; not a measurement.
{"formula": "Gd2W2O9", "space_group": "P-1", "property": "effective masses", "method": {"name": "r²SCAN without spin–orbit coupling or phonons, as the bare bands' conductivity masses, averaged over each edge's carriers at 300 K", "program": "The DFT code and BoltzTraP2 26.3.1", "known_error": "We have no test on magnets or on bands as narrow as its electrons' and holes', whose masses depend strongly on the functional, and whose real carriers often hop as small polarons."}, "notes": ["A carrier's mass is the harmonic mean over directions.", "The distance to the next band is the least at one k-point, among the states within 0.1 eV of the edge.", "Spin–orbit coupling on its heavy atoms can change the masses markedly.", "The moments are held in their order, which a real crystal may have lost at 300 K. Another order, even of nearly the same energy, can halve or double a heavy mass.", "Values are capped at 50 mₑ. A heavier mass is only rough, and the interpolation's noise can make it far too light.", "Coordinates of k are in the reciprocal axes of the conventional cell.", "The remaining notes are on the crystal's structure and ground state.", "In a wide-gap oxide of Ti, V, Nb, Ta, Mo or W, the gap in r²SCAN is typically 0 to 15% below the measured edge of absorption, by our tests.", "r²SCAN can choose the wrong magnetic order, or give one to a crystal that really has none."], "caution": "The crystal's structure or ground state is in some doubt; see the notes after the results.", "values": {"electron_mass_mₑ": 5.0, "electron_masses_by_direction_mₑ": {"at 24° from [1−10]": 2.7, "at 16° from c": 5.5, "at 15° from [110]": 21}, "electron_density_of_states_mass_mₑ": 5.3, "effective_density_of_conduction_states_at_300_K_per_cm3": 3.1e+20, "conduction_bottom_at": "zone-boundary point k = (0, 0, 0.5)", "distance_to_the_next_conduction_band_of_its_spin_eV": 0.29, "hole_mass_mₑ": 5.6, "hole_masses_by_direction_mₑ": {"at 16° from b": 2.5, "at 16° from the normal to the bc plane": 8.4, "at 3° from the normal to the ab plane": "over 50"}, "hole_density_of_states_mass_mₑ": 8.0, "effective_density_of_valence_states_at_300_K_per_cm3": 5.7e+20, "valence_top_at": "near k = (0.05, −0.02, 0.31)", "distance_to_the_next_valence_band_of_its_spin_eV": 0.13}, "structure": {"cell": {"a": 6.753, "b": 7.064, "c": 7.338, "alpha": 71, "beta": 84.47, "gamma": 82.85}, "sites": [["Gd", "2i", 0.1161, 0.283, 0.3842], ["Gd", "2i", 0.3503, 0.7382, 0.8437], ["W", "2i", 0.2262, 0.2657, 0.945], ["W", "2i", 0.3421, 0.7939, 0.3635], ["O", "2i", 0.0017, 0.7591, 0.9049], ["O", "2i", 0.1399, 0.6444, 0.3722], ["O", "2i", 0.1706, 0.4888, 0.7476], ["O", "2i", 0.184, 0.9085, 0.5404], ["O", "2i", 0.2339, 0.0611, 0.8499], ["O", "2i", 0.3157, 0.4285, 0.0892], ["O", "2i", 0.3519, 0.0662, 0.2165], ["O", "2i", 0.4633, 0.3007, 0.4689], ["O", "2i", 0.4694, 0.738, 0.1432]], "relaxed_in": "r²SCAN", "starting_structure": "a calculated one from the Materials Project"}, "ground_state": {"method": "r²SCAN", "program": "dft", "energy_above_hull_meV_per_atom": 22, "magnetic_order": "antiferromagnetic", "kind_of_order_is_decided_in_this_method": false}, "notes_on_the_results": {"notes": ["The valence band comes within 0.02 eV of its top at the zone-boundary point k = (0, 0, 0.5) too.", "Holes, whose edge lies at a point near k = (0.05, −0.02, 0.31): 2.50 mₑ at 16° from b, 8.43 at 16° from the normal to the bc plane and 63 at 3° from the normal to the ab plane, with a harmonic mean of 5.62. Their band comes within 0.02 eV of that edge at the zone-boundary point k = (0, 0, 0.5), where the gap counts as direct. Their density-of-states mass, with all bands and valleys, is 7.99 mₑ. At the edge's own wavevector, the next band of its spin lies 0.23 eV lower. Among the states within 0.1 eV of the edge, that vertical distance falls to about 0.13 eV.", "The remaining notes are on the crystal's structure and ground state.", "The crystal lies 22 meV per atom above another structure of this formula, one from the Materials Project in space group P2_1/c.", "The magnetic order is undecided, since the lowest states are too close to rank with confidence."]}, "run_times": {"this_property": ["r²SCAN single point with band energies, 5 runs (26 atoms, 120 k-points, spin-polarised): from 63 s (bands at 1 k-point) to 3.8 min (bands at 320 k-points) on 16 vCPUs (AMD EPYC), summing to 13 min.", "BoltzTraP2, band interpolation and Boltzmann transport (26 atoms, 16 bands, 347 irreducible k-points): 7 s on 4 vCPUs (AMD EPYC).", "Together these used 3.4 vCPU-hours."]}}